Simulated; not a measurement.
{"title": "Electromigration barriers: the Si adatom on CoSi2(111)", "crystal": {"formula": "CoSi2", "structure": "fluorite", "space group": "Fm-3m (225)", "r²SCAN conventional cell's edges in Å, and its angles": [5.316, 5.316, 5.316, 90.0, 90.0, 90.0]}, "face": "An ideal cut, bare and relaxed, with no search for a reconstruction or segregation. It has Si outermost. Of this plane's 3 ideal cuts it's the lowest in r²SCAN, at the exact composition. Of the 5 densest lattice planes that were compared, this has the lowest r²SCAN surface energy, as the mean of a cut's two sides. Those cuts are all between whole layers. A face with only part of its top layer wasn't among them, and can be lower.", "method": "Plane-wave PAW DFT, in a periodic slab of 81 atoms, 7.6 Å thick, with its lowest layers held, about 15 Å of vacuum and a dipole correction, at the perfect crystal's lattice at 0 K, with no spin–orbit coupling or zero-point energy. The learned potential PET-MAD proposed the starting structures, and gives none of the values. Structures and vibrations are r²SCAN's, with collinear spin in a defect's cell, started on its Co, with 0.25 eV of Gaussian smearing and k-points about 0.19 Å⁻¹ apart. Energies are single points on an interpolated mesh that is twice as fine, extrapolated from 0.15 eV of smearing to none, each with a search for lower electronic and magnetic states at 0.32 Å⁻¹. PBEsol and RPBE take those structures, scaled to their own volumes of the crystal. The smooth cutoff's middle is 510 eV in r²SCAN and 390 eV in the others.", "lab_check": "This method missed its lab check. The main method differed from 11 measured barriers of a metal's own adatom, on faces of Al, Cu, Ir, Rh and W, by 22% on average (9 too high), and gave no value for 1 more. Our limit for passing is 20%. Vacancies, formation energies and compounds' faces are unchecked.", "our_tests": "In r²SCAN, on pure metals, larger slabs moved 47 defects' easiest barriers on average by 5% of their mean size (0.29 eV at most, and 8 by over 10%), their formation energies by 10% (0.22 eV, and 22), and 39 activation energies by 4% (0.28 eV, and 7). Denser k-points moved barriers and activation energies by under 1% on average, and δD's prefactor by up to twofold. Compounds' faces weren't tested so. A search can miss a lower form or route. ", "about": "As this defect travels it carries 1 Si atom with it. A migration barrier is the highest saddle of the lowest route found on which the defect advances without end, over the lowest form that has the same atoms, which needn't lie on that route. How much it carries depends on its number too, so the activation energy adds its formation energy, with atoms taken from or given to the bulk. That is an effective energy at 300 °C, with the chemical potentials that the bulk's single defects set at the exact composition. δD is its number per area in equilibrium, with its vibrations' entropy, times its diffusion coefficient and an atom's volume, on a terrace with no steps or thermal expansion. Neither δD nor the activation energy is given where it forms for under 0.15 eV in this slab, since a face with so cheap a defect wouldn't stay as it was cut. Rates are from classical harmonic transition-state theory, with the forms in equilibrium with each other, and are poor for barriers under about 0.15 eV. All methods use r²SCAN's vibrations of all the free atoms, in which any mode under 0.7 THz counts as that, but for a saddle's unstable one. Diffusion is that of a walk on the listed hops. A hop with no prefactor of its own takes that of r²SCAN's limiting one, and a form with no vibrations of its own takes the entropy of r²SCAN's lowest. The walk's count of parallel paths can be threefold off. The temperatures stand for a working chip, an accelerated test and the hottest step in making its wiring, at zero pressure. The current's force isn't calculated here. Lengths are in Å, volumes in Å³, charges in e and moments in μB. Bader charges are rough, and are left out where the program found their basins unstable. In r²SCAN the Si adatom on (111) rests at 0 K as Si on Co's site and Co adatom, which is 0.14 eV lower, and its barrier counts from there.", "search": {"about": "The potential tried the extra atom's hops, alone and in exchange with a neighbour. The defect could have at most two further misplaced atoms or empty sites, within about 5 Å, and no deeper than 1.6 Å. It sought no saddle over 7 eV. r²SCAN screened the likely hops by single points, and refined the lowest routes by climbing-image elastic bands.", "on the potential": {"forms": 4, "elastic bands": 29}, "in r²SCAN": {"single points": 6, "relaxations": 3, "elastic bands": 2}}, "effective formation energy of its lowest form, eV": {"r²SCAN": -0.6}, "supercell": [[5.638, -9.7653, 0.0], [5.638, 9.7653, 0.0], [0.0, 0.0, 23.0]], "top layers of the clean face, in r²SCAN": {"Si": {"mean Bader charge": 0.48}, "Co": {"mean Bader charge": -1.01}}, "forms, with energies over each method's lowest": [{"form": 1, "energy, eV": {"r²SCAN": 0.0, "PBEsol": 0.0, "RPBE": 0.0}, "in r²SCAN": {"parts": [{"part": "Si on Co's site", "site's depth under the top": 0.7, "neighbours": {"Co": "1 at 2.18", "Si": "1 at 2.39, 2 at 2.46, 2 at 2.56, 1 at 2.70, 1 at 2.78"}, "Bader charge": -0.06}, {"part": "Co adatom", "height over the top": 0.5, "straight beneath": "Si, 2.1 down", "neighbours": {"Si": "1 at 2.13, 1 at 2.18, 2 at 2.27, 1 at 2.44", "Co": "2 at 2.54"}, "Bader charge": -0.68, "moment": 0.41}], "the parts' distances from each other, from an antisite's lattice site": [2.27], "structure": {"elements, in order": "Si18Co9Si37Co18", "positions": [[0.0, 0.0, 6.5], [1.8793, 1.085, 8.0345], [1.8793, 3.2551, 6.5], [3.7587, 4.3401, 8.0345], [3.7587, 6.5102, 6.5], [5.638, 7.5952, 8.0345], [1.8793, -3.2551, 6.5], [3.7587, -2.1701, 8.0345], [3.7587, 0.0, 6.5], [5.638, 1.085, 8.0345], [5.638, 3.2551, 6.5], [7.5173, 4.3401, 8.0345], [3.7587, -6.5102, 6.5], [5.638, -5.4252, 8.0345], [5.638, -3.2551, 6.5], [7.5173, -2.1701, 8.0345], [7.5173, 0.0, 6.5], [9.3966, 1.085, 8.0345], [3.7587, 2.1701, 7.2672], [5.638, 5.4252, 7.2672], [1.8793, -1.085, 7.2672], [5.638, -1.085, 7.2672], [7.5173, 2.1701, 7.2672], [3.7587, -4.3401, 7.2672], [7.5173, -4.3401, 7.2672], [9.3966, -1.085, 7.2672], [5.638, -7.5952, 7.2672], [3.7532, 2.1625, 9.5432], [-0.0001, 0.0065, 11.1067], [1.9236, 1.0931, 12.6594], [3.7843, 2.1904, 14.1078], [5.6379, 5.4239, 9.5301], [1.8871, 3.2636, 11.1512], [3.7535, 4.3405, 12.6498], [5.638, 5.4042, 14.211], [1.8846, -1.0845, 9.5199], [3.7195, 6.4853, 11.1463], [5.6379, 7.3963, 12.4947], [2.135, -1.2123, 14.3905], [5.638, -1.0821, 9.5336], [1.9184, -3.2799, 11.1463], [3.7551, -2.1887, 12.6392], [5.6378, -1.0967, 14.0808], [7.5227, 2.1625, 9.5432], [3.77, 0.0023, 11.1742], [5.6379, 1.077, 12.6701], [7.4916, 2.1904, 14.1077], [3.7584, -4.3446, 9.5351], [5.6379, 3.2544, 11.18], [7.5223, 4.3405, 12.6497], [3.7821, -4.3468, 14.07], [7.5175, -4.3446, 9.535], [3.7508, -6.5016, 11.1511], [5.6379, -5.4199, 12.6218], [7.4936, -4.3469, 14.07], [9.3913, -1.0845, 9.5199], [5.6379, -3.2527, 11.1248], [7.5207, -2.1887, 12.6392], [9.1405, -1.2124, 14.3908], [5.638, -7.5969, 9.5245], [7.5059, 0.0023, 11.1742], [9.3521, 1.0931, 12.6594], [5.6379, -7.349, 14.2997], [-0.0003, 0.0816, 13.8097], [1.8685, 1.0748, 10.3793], [3.7653, 4.3359, 10.3505], [1.8852, 3.2407, 13.4533], [5.6379, 7.6118, 10.3538], [3.7658, 6.4923, 13.4874], [3.7522, -2.1596, 10.3529], [1.8719, -3.273, 13.4873], [5.6379, 1.0842, 10.3623], [3.7381, -0.0002, 13.5005], [7.5105, 4.3359, 10.3504], [5.6379, 3.2705, 13.4917], [5.638, -5.438, 10.3466], [3.7527, -6.5244, 13.4531], [7.5237, -2.1597, 10.3529], [5.6379, -3.2535, 13.4059], [9.4074, 1.0748, 10.3793], [7.5377, -0.0002, 13.5005], [-0.0002, -1.9529, 14.5852]]}}}, {"form": 2, "energy, eV": {"r²SCAN": 0.14, "PBEsol": 0.1, "RPBE": 0.21}, "in r²SCAN": {"parts": [{"part": "Si adatom", "height over the top": 0.85, "straight beneath": "Si, 2.4 down", "neighbours": {"Si": "4 at 2.44", "Co": "3 at 2.53"}}]}}, {"form": 3, "energy, eV": {"r²SCAN": 0.64, "PBEsol": 0.64, "RPBE": 0.57}, "in r²SCAN": {"parts": [{"part": "Si adatom", "height over the top": 1.14, "straight beneath": "Co, 2.4 down", "neighbours": {"Co": "1 at 2.36", "Si": "2 at 2.40, 1 at 2.42"}}]}}], "hops, with energies likewise": [{"hop": 1, "from form": 3, "to form": 2, "moves": ["Si goes 2.15 Å"], "saddle, eV": {"r²SCAN": 0.96, "PBEsol": 0.93, "RPBE": 0.88}, "r²SCAN Vineyard prefactor from form 1, THz": 570.0, "note": "To within 0.15 Å, its saddle is also that of hop 2, and they share its rate in the diffusion."}, {"hop": 2, "from form": 2, "to form": 3, "moves": ["Si goes 2.27 Å"], "saddle, eV": {"r²SCAN": 0.96, "PBEsol": 0.93, "RPBE": 0.88}, "r²SCAN Vineyard prefactor from form 1, THz": 570.0, "note": "To within 0.15 Å, its saddle is also that of hop 1, and they share its rate in the diffusion."}], "directions": {"in any direction": {"the hops in one period of r²SCAN's route, each in some orientation and sense": [1, 1], "limiting hop": {"r²SCAN": 1, "PBEsol": 1, "RPBE": 1}, "migration barrier, eV": {"r²SCAN": 0.96, "PBEsol": 0.93, "RPBE": 0.88, "spread": "0.08 eV, or 9% of their mean size"}, "form 1 isn't on this route, whose barrier from its own lowest form is, in eV": {"r²SCAN": 0.82, "PBEsol": 0.83, "RPBE": 0.66}, "rates": {"r²SCAN unstable mode, i THz": 2.4, "r²SCAN Vineyard prefactor from form 1, in the fixed cell, THz": 570.0, "log10 of the passages over one such saddle each way, per second, over the number of defects in the lowest form": {"100 °C": {"r²SCAN": 1.8, "PBEsol": 2.2, "RPBE": 2.9, "spread": 1.1}, "300 °C": {"r²SCAN": 6.3, "PBEsol": 6.6, "RPBE": 7.0, "spread": 0.7}, "400 °C": {"r²SCAN": 7.6, "PBEsol": 7.8, "RPBE": 8.2, "spread": 0.6}}}, "log10 of the defect's own diffusion coefficient at 300 °C, in cm²/s": {"r²SCAN": -9.3, "PBEsol": -9.0, "RPBE": -8.6}, "limiting saddle, in r²SCAN": {"moving atoms": [{"element": "Si", "off the straight line": 0.44, "neighbours": {"Co": "1 at 2.24", "Si": "2 at 2.48"}, "Bader charge": 0.31}], "structure": {"elements, in order": "Si18Co9Si37Co18", "positions": [[0.0, 0.0, 6.5], [1.8793, 1.085, 8.0345], [1.8793, 3.2551, 6.5], [3.7587, 4.3401, 8.0345], [3.7587, 6.5102, 6.5], [5.638, 7.5952, 8.0345], [1.8793, -3.2551, 6.5], [3.7587, -2.1701, 8.0345], [3.7587, 0.0, 6.5], [5.638, 1.085, 8.0345], [5.638, 3.2551, 6.5], [7.5173, 4.3401, 8.0345], [3.7587, -6.5102, 6.5], [5.638, -5.4252, 8.0345], [5.638, -3.2551, 6.5], [7.5173, -2.1701, 8.0345], [7.5173, 0.0, 6.5], [9.3966, 1.085, 8.0345], [3.7587, 2.1701, 7.2672], [5.638, 5.4252, 7.2672], [1.8793, -1.085, 7.2672], [5.638, -1.085, 7.2672], [7.5173, 2.1701, 7.2672], [3.7587, -4.3401, 7.2672], [7.5173, -4.3401, 7.2672], [9.3966, -1.085, 7.2672], [5.638, -7.5952, 7.2672], [3.7639, 2.1703, 9.5419], [-0.0024, 0.0006, 11.1451], [1.8954, 1.0762, 12.633], [3.7758, 2.2024, 14.128], [5.6382, 5.4252, 9.5408], [1.8779, 3.2573, 11.1452], [3.7597, 4.3534, 12.6546], [5.6493, 5.419, 14.0934], [1.882, -1.0893, 9.5419], [3.7572, 6.5113, 11.1509], [5.6273, 7.5882, 12.6546], [1.8603, -1.1154, 14.128], [5.6411, -1.0866, 9.5389], [1.8801, -3.2586, 11.1473], [3.7646, -2.1697, 12.6357], [5.6666, -1.1011, 14.1296], [7.5264, 2.1724, 9.5381], [3.7651, -0.0035, 11.1008], [5.641, 1.0803, 12.6356], [7.5285, 2.176, 14.1033], [3.7614, -4.3488, 9.5382], [5.6417, 3.2566, 11.1473], [7.5138, 4.3426, 12.6406], [3.7595, -4.3522, 14.1034], [7.518, -4.338, 9.5373], [3.7591, -6.5102, 11.1499], [5.6395, -5.418, 12.6491], [7.5097, -4.3354, 14.0997], [9.3953, -1.0864, 9.5373], [5.638, -3.2549, 11.1613], [7.5226, -2.1727, 12.6496], [9.3891, -1.0802, 14.0996], [5.6333, -7.5922, 9.5427], [7.5174, 0.0003, 11.1612], [9.3916, 1.0808, 12.649], [5.613, -7.5803, 14.0654], [3.2977, 0.2666, 15.5973], [1.8766, 1.0869, 10.3449], [0.0174, 0.0038, 13.4448], [3.7575, 4.3371, 10.3595], [1.8851, 3.2387, 13.4449], [5.6402, 7.5981, 10.3595], [3.7615, 6.509, 13.4507], [3.7597, -2.1825, 10.3405], [1.8885, -3.2484, 13.4432], [5.6496, 1.0908, 10.3404], [3.7847, -0.0146, 13.4263], [7.5185, 4.3397, 10.3441], [5.6372, 3.2445, 13.4431], [5.6418, -5.4222, 10.3525], [3.7533, -6.5067, 13.4435], [7.5184, -2.1705, 10.3568], [5.6306, -3.2488, 13.4644], [9.3962, 1.0806, 10.3524], [7.5086, 0.0038, 13.4642]]}}}}, "for reference, copper's adatom on (111), calculated alike": {"migration barrier, eV": {"r²SCAN": 0.05, "PBEsol": 0.05, "RPBE": 0.05}, "activation energy, with its formation, eV": {"r²SCAN": 0.94, "PBEsol": 0.99, "RPBE": 0.75}}, "doubts": ["In r²SCAN the Co vacancy on (111) forms for under 0.15 eV, so in equilibrium this face wouldn't stay as it was cut.", "Some of these results are doubtful; see the notes after them."], "notes_on_the_results": {"doubts": ["In r²SCAN the Si adatom on (111) forms for under 0.15 eV, so in equilibrium this face wouldn't stay as it was cut."]}, "run_times": ["r²SCAN relaxation of the crystal, and its stresses in each functional, in the DFT code (3 atoms): 21 s on 16 vCPUs (AMD EPYC).", "r²SCAN relaxation of the clean face in the DFT code (9 atoms): 6 s on 16 vCPUs (AMD EPYC).", "r²SCAN relaxation, 4 runs (81 to 82 atoms): 14 to 20 s each on one H200.", "r²SCAN single point, with a search for lower electronic states, in the DFT code, 6 runs (81 to 82 atoms): 19 to 35 s each on one H200.", "PBEsol single point, with a search for lower electronic states, in the DFT code, 6 runs (81 to 82 atoms): 16 to 21 s each on one H200.", "RPBE single point, with a search for lower electronic states, in the DFT code, 6 runs (81 to 82 atoms): 12 to 23 s each on one H200.", "r²SCAN vibrations in the DFT code, 4 runs (81 to 82 atoms): 25 to 649 s each on one H200.", "search for forms and paths on a learned potential (82 atoms): 421 s on 16 vCPUs (Intel Xeon).", "r²SCAN single points on proposed structures in the DFT code (82 atoms): 30 s on one H200.", "r²SCAN climbing-image elastic band in the DFT code, 2 runs (82 atoms): 65 to 68 s each on one H200."]}